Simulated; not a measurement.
{"material": "MoB on InAlAs₂(001)", "family": "metallic compounds on III–V and II–VI semiconductors", "design": {"semiconductor": "InAlAs2", "face": "(001)", "contact": "MoB"}, "name": "MoB on InAlAs₂(001)", "semiconductor": "InAlAs2", "semiconductor_face": "(001)", "contact": "MoB", "contact_structure": "relaxed from COD 9008953", "contact_space_group": "I4_1/amd", "spin": "none, so any magnetic order is left out", "terminating_element": null, "segregated_element": null, "method": "Periodic cells of alternating semiconductor and contact, each with two interfaces and its own orientation of the contact, which takes the strain. The learned potential PET-MAD chose each cell's endings and arrangement. Our DFT code then relaxed all but the semiconductor's middle in r²SCAN (PAW, 480 eV). A barrier joins r²SCAN's Fermi level to the bulk's HSE06 band edges through the electrostatic potential in that middle, with spin–orbit coupling in the valence edge. It and the interface energy are means of the cell's two interfaces. The interface energy is against the bulk semiconductor and the strained contact, whose strain energy is the learned potential's, at the chemical potentials given, which are in the middle of any range that is left free, and against the pure element for any added atoms. That with no reservoir has each cell at the potentials that favour it least, of those that the two crystals allow with the difference between the two mixed elements held as given. A relaxation has settled once its forces are under 0.12 eV/Å and the next step promises under 0.03 eV, or once they are under 0.35 eV/Å and two steps have gained under 0.03 eV.", "check_against_measurements": {"summary": "This method failed its comparison with measurements on such contacts. Against 47 published barriers of cleanly laid contacts on III–V crystals, nearly all pure metals and two on an antimony-covered face, it was 0.30 eV off (root mean square), and 0.19 eV too low on average. The difference between two contacts on one crystal was 0.22 eV off, which is worse than the 0.17 eV of predicting none, though the difference between two semiconductors under one metal did beat that. These compounds, the ordered alloys and interface energies are unchecked. So these values are this method's, and aren't known to be a real contact's.", "properties": {}}, "notes": ["with one cell, the barrier is that of the arrangement found, and another search could give a different one", "arsenic's chemical potential is against its layers as r²SCAN relaxed them, which lie much further apart than in grey arsenic", "every interface is clean and at 0 K; the search lets the outer 3 to 4 Å of each crystal mix, which for a reactive metal can take up most or all of the contact, as that may be only 11 Å thick", "the search is short and can miss the lowest arrangement, and the barriers have no image lowering or band bending", "the k-mesh is shifted to leave out the zone's centre, so states at a band's very edge aren't sampled; a negative barrier means that the Fermi level lies in the band, and its size is rough", "VASP supplied the band edges' small steps from the k-mesh to the true extrema, and the spin–orbit shift", "the two mixed elements' chemical potentials differ as the energies of formation of InAs and AlAs do, or as nearly as the contact allows", "InAlAs₂ is an ordered crystal, which stands for the alloy with equal parts"], "caution": "Some of these results are doubtful; see the notes after them.", "electron_barrier_eV": 0.62, "hole_barrier_eV": 0.74, "hse06_band_gap_eV": 1.36, "interface_energy_J_per_m2": 2.1, "interface_energy_with_no_reservoir_J_per_m2": 2.17, "values_are": "means over the cells", "cells_without_a_result": 0, "barrier_standard_error_eV": 0.14, "barrier_standard_error_is": "from the 0.14 eV by which such a contact's cells usually scatter", "chemical_potentials_against_the_elements_eV": {"In": -0.37, "Al": -0.85, "As": -0.37, "Mo": -0.53, "B": -0.53}, "cells": [{"contact_face": "(001)", "contact_strains_percent": [-0.6, -0.6], "area_angstrom2": 86.3, "formula": "Al22As45B90In21Mo90", "electron_barrier_eV": 0.62, "hole_barrier_eV": 0.74, "interface_energy_J_per_m2": 2.1, "rough_electron_barriers_at_the_semiconductors_upper_and_lower_faces_from_the_field_in_its_middle_eV": [0.75, 0.49], "k_mesh": [4, 4, 1], "largest_force_eV_per_angstrom": 0.096, "relaxation_settled": true, "thickest_mixed_layer_angstrom": 0.0, "contact_atoms": 180, "contact_atoms_over_3.6_angstrom_from_the_semiconductors": 142, "structure_from_the_learned_potential": {"lattice_angstrom": [[4.156, 8.311, 0.0], [-8.311, 4.156, 0.0], [-0.134, 2.602, 46.141]], "species": ["Mo", "Mo", "Mo", "Mo", "Mo", "Mo", "Mo", "Mo", "Mo", "B", "B", "B", "B", "B", "B", "B", "B", "B", "B", "B", "B", "B", "B", "B", "B", "B", "B", "Mo", "Mo", "Mo", "Mo", "Mo", "Mo", "Mo", "Mo", "Mo", "As", "As", "Al", "As", "As", "As", "Al", "In", "In", "In", "As", "As", "As", "As", "As", "In", "In", "Al", "Al", "Al", "Al", "Al", "As", "As", "As", "As", "As", "In", "In", "In", "In", "In", "As", "As", "As", "As", "As", "Al", "Al", "Al", "Al", "Al", "As", "As", "As", "As", "As", "In", "In", "In", "In", "In", "As", "As", "As", "As", "As", "Al", "Al", "Al", "Al", "Al", "As", "As", "As", "As", "As", "In", "In", "In", "In", "In", "As", "As", "As", "As", "As", "Al", "Al", "As", "In", "Al", "Al", "As", "Al", "As", "As", "As", "Mo", "Mo", "Mo", "Mo", "Mo", "Mo", "Mo", "Mo", "Mo", "B", "B", "B", "B", "B", "B", "B", "B", "B", "B", "B", "B", "B", "B", "B", "B", "B", "B", "Mo", "Mo", "Mo", "Mo", "Mo", "Mo", "Mo", "Mo", "Mo", "Mo", "Mo", "Mo", "Mo", "Mo", "Mo", "Mo", "Mo", "Mo", "B", "B", "B", "B", "B", "B", "B", "B", "B", "B", "B", "B", "B", "B", "B", "B", "B", "B", "Mo", "Mo", "Mo", "Mo", "Mo", "Mo", "Mo", "Mo", "Mo", "Mo", "Mo", "Mo", "Mo", "Mo", "Mo", "Mo", "Mo", "Mo", "B", "B", "B", "B", "B", "B", "B", "B", "B", "B", "B", "B", "B", "B", "B", "B", "B", "B", "Mo", "Mo", "Mo", "Mo", "Mo", "Mo", "Mo", "Mo", "Mo", "Mo", "Mo", "Mo", "Mo", "Mo", "Mo", "Mo", "Mo", "Mo", "B", "B", "B", "B", "B", "B", "B", "B", "B", "B", "B", "B", "B", "B", "B", "B", "B", "B", "Mo", "Mo", "Mo", "Mo", "Mo", "Mo", "Mo", "Mo", "Mo"], "cartesian_positions_angstrom": [[-1.57, 2.836, -15.818], [-4.364, 4.234, -15.814], [1.185, 8.365, -15.82], [-0.2, 5.578, -15.805], [-4.37, 11.14, -15.809], [-2.999, 6.975, -15.805], [-1.593, 9.754, -15.818], [-7.135, 5.61, -15.778], [-5.753, 8.364, -15.774], [-2.285, 4.899, -15.101], [-3.658, 2.133, -15.122], [-0.896, 7.672, -15.112], [-0.895, 0.756, -15.081], [-6.442, 3.534, -15.088], [-3.687, 9.062, -15.087], [1.876, 6.282, -15.067], [-5.069, 6.287, -15.027], [0.485, 3.513, -15.015], [-2.968, 3.515, -14.167], [-1.59, 6.28, -14.171], [2.558, 7.687, -14.123], [-2.973, 10.454, -14.154], [-4.385, 7.672, -14.084], [-5.76, 4.904, -14.068], [-0.2, 9.058, -14.116], [1.174, 4.892, -14.07], [-0.209, 2.134, -14.054], [-3.648, 5.579, -13.321], [-2.279, 1.454, -13.37], [-5.026, 2.815, -13.401], [0.487, 6.994, -13.373], [-0.954, 4.206, -13.304], [-2.292, 8.36, -13.386], [-7.864, 4.187, -13.344], [-5.048, 9.79, -13.326], [-6.451, 6.969, -13.268], [-1.572, 6.352, -11.847], [-4.379, 7.706, -11.75], [-0.151, 9.037, -11.77], [-3.001, 3.423, -11.69], [-2.897, 10.461, -11.854], [2.55, 7.807, -11.632], [-0.196, 2.118, -11.572], [-5.796, 4.98, -11.18], [1.12, 4.948, -11.271], [-1.972, 6.513, -9.214], [-0.584, 9.087, -9.378], [-0.334, 1.988, -8.913], [-4.592, 10.425, -8.643], [-4.446, 6.462, -8.605], [0.5, 5.833, -8.679], [-2.893, 2.774, -8.952], [-2.164, 11.191, -9.216], [-4.117, 4.477, -7.204], [-4.174, 8.476, -7.218], [-0.148, -0.016, -7.37], [0.07, 3.9, -7.312], [0.099, 7.942, -7.306], [-6.288, 4.155, -5.998], [-6.235, 8.274, -5.865], [2.057, 8.344, -5.896], [-2.008, 4.173, -5.897], [-2.012, 8.289, -5.957], [-2.078, 10.389, -4.298], [-6.233, 6.233, -4.298], [2.078, 6.233, -4.298], [-2.078, 2.078, -4.298], [-2.078, 6.233, -4.298], [-4.156, 2.078, -2.695], [-4.156, 6.233, -2.695], [-4.156, 10.389, -2.695], [0.0, 2.078, -2.695], [0.0, 6.233, -2.695], [-4.156, 4.156, -1.348], [-4.156, 8.311, -1.348], [0.0, 0.0, -1.348], [0.0, 4.156, -1.348], [0.0, 8.311, -1.348], [-6.233, 4.156, 0.0], [-6.233, 8.311, 0.0], [2.078, 8.311, 0.0], [-2.078, 4.156, 0.0], [-2.078, 8.311, 0.0], [-2.078, 10.389, 1.603], [-6.233, 6.233, 1.603], [2.078, 6.233, 1.603], [-2.078, 2.078, 1.603], [-2.078, 6.233, 1.603], [-4.156, 2.078, 3.206], [-4.156, 6.233, 3.206], [-4.156, 10.389, 3.206], [0.0, 2.078, 3.206], [0.0, 6.233, 3.206], [-4.156, 4.156, 4.554], [-4.156, 8.311, 4.554], [0.0, 0.0, 4.554], [0.0, 4.156, 4.554], [0.0, 8.311, 4.554], [-6.224, 4.205, 5.829], [-6.226, 8.415, 5.906], [2.072, 8.36, 5.918], [-2.08, 4.127, 5.948], [-2.088, 8.297, 5.914], [-6.438, 6.297, 7.397], [-1.937, 10.479, 7.423], [2.16, 6.335, 7.59], [-2.008, 6.206, 7.569], [-2.164, 2.089, 7.651], [-4.29, 6.215, 8.923], [-0.13, 9.54, 9.003], [-0.009, 1.669, 9.094], [-3.969, 10.735, 9.124], [0.126, 5.936, 9.216], [-3.848, 8.399, 9.781], [-0.025, 3.745, 10.362], [-2.287, 3.901, 11.191], [-0.93, 10.614, 11.228], [-4.229, 5.272, 11.237], [-3.853, 11.566, 11.58], [1.775, 8.909, 11.654], [0.328, 6.226, 11.646], [-6.766, 6.079, 11.661], [-2.34, 7.595, 11.686], [-5.282, 8.96, 11.737], [1.06, 4.042, 13.227], [-5.892, 4.065, 13.244], [-1.758, 5.433, 13.257], [-3.059, 2.656, 13.296], [-4.498, 6.863, 13.31], [2.424, 6.814, 13.309], [-3.128, 9.548, 13.318], [-0.343, 8.204, 13.319], [-0.336, 1.229, 13.314], [-3.819, 4.742, 14.003], [-1.02, 3.347, 14.01], [0.325, 6.121, 14.011], [-1.024, 10.292, 14.025], [-3.794, 11.656, 14.024], [-6.574, 6.123, 14.062], [1.729, 8.895, 14.067], [-2.416, 7.499, 14.11], [-5.203, 8.899, 14.113], [-0.355, 4.739, 14.977], [-4.492, 3.356, 14.982], [-3.111, 6.111, 15.018], [-1.728, 1.97, 15.021], [-7.265, 4.732, 15.021], [1.032, 7.51, 15.035], [-1.718, 8.901, 15.043], [-4.499, 10.287, 15.049], [-5.897, 7.51, 15.049], [-2.412, 10.978, 15.742], [-5.188, 5.432, 15.744], [-2.421, 4.048, 15.745], [0.347, 2.666, 15.741], [1.712, 5.432, 15.753], [3.117, 8.204, 15.759], [-1.026, 6.824, 15.776], [0.344, 9.584, 15.782], [-3.805, 8.203, 15.786], [-3.113, 6.124, 17.56], [-0.347, 4.74, 17.559], [-5.887, 7.51, 17.562], [-4.498, 3.357, 17.556], [-1.729, 1.972, 17.557], [-7.27, 4.742, 17.557], [-1.728, 8.899, 17.566], [1.043, 7.512, 17.566], [-4.499, 10.282, 17.563], [-5.193, 5.432, 18.27], [-2.422, 4.046, 18.27], [0.348, 2.66, 18.269], [-2.422, 10.976, 18.271], [0.351, 9.59, 18.276], [3.12, 8.204, 18.274], [-3.809, 8.201, 18.278], [-1.038, 6.816, 18.276], [1.733, 5.43, 18.272], [-3.806, 4.739, 19.302], [-1.035, 3.354, 19.302], [-6.577, 6.124, 19.302], [-1.035, 10.283, 19.306], [1.737, 8.896, 19.306], [-3.805, 11.667, 19.304], [-2.421, 7.509, 19.308], [0.349, 6.123, 19.306], [-5.192, 8.894, 19.306], [-4.498, 6.816, 20.013], [-1.728, 5.431, 20.013], [1.042, 4.047, 20.013], [-5.882, 4.049, 20.012], [-3.112, 2.664, 20.012], [-0.341, 1.278, 20.012], [-3.112, 9.59, 20.014], [-0.341, 8.204, 20.015], [2.429, 6.818, 20.014], [-6.576, 6.124, 21.818], [-3.806, 4.739, 21.818], [-1.035, 3.354, 21.818], [-3.805, 11.666, 21.818], [-1.035, 10.281, 21.818], [1.736, 8.895, 21.818], [-5.191, 8.894, 21.818], [-2.42, 7.51, 21.818], [0.35, 6.124, 21.818], [-5.884, 4.045, 22.529], [-3.113, 2.66, 22.529], [-0.343, 1.275, 22.528], [-3.113, 9.586, 22.529], [-0.343, 8.201, 22.529], [2.428, 6.816, 22.528], [-4.498, 6.816, 22.529], [-1.728, 5.43, 22.529], [1.042, 4.045, 22.528], [-5.191, 5.43, 23.559], [-2.421, 4.045, 23.559], [0.35, 2.66, 23.558], [-2.421, 10.972, 23.559], [0.35, 9.586, 23.559], [3.12, 8.201, 23.558], [-3.806, 8.201, 23.559], [-1.036, 6.816, 23.559], [1.735, 5.43, 23.558], [-7.269, 4.739, 24.269], [-4.498, 3.354, 24.27], [-1.728, 1.968, 24.269], [-4.498, 10.28, 24.268], [-1.728, 8.895, 24.269], [1.043, 7.51, 24.268], [-5.884, 7.509, 24.269], [-3.113, 6.124, 24.269], [-0.343, 4.739, 24.269], [-5.192, 5.433, 26.074], [-2.419, 4.046, 26.073], [0.35, 2.662, 26.073], [-2.422, 10.973, 26.074], [0.351, 9.586, 26.074], [3.12, 8.202, 26.073], [-3.808, 8.204, 26.073], [-1.033, 6.817, 26.072], [1.735, 5.432, 26.073], [-7.269, 4.738, 26.786], [-4.499, 3.352, 26.783], [-1.728, 1.966, 26.784], [-4.5, 10.278, 26.784], [-1.728, 8.893, 26.782], [1.043, 7.507, 26.783], [-5.884, 7.509, 26.784], [-3.113, 6.124, 26.781], [-0.341, 4.738, 26.783], [-5.884, 4.045, 27.816], [-3.11, 2.658, 27.814], [-0.342, 1.274, 27.815], [-3.115, 9.585, 27.816], [-0.34, 8.198, 27.815], [2.429, 6.815, 27.818], [-4.498, 6.818, 27.814], [-1.724, 5.431, 27.813], [1.044, 4.046, 27.817], [-6.575, 6.13, 28.527], [-3.801, 4.742, 28.522], [-1.029, 3.356, 28.525], [-3.809, 11.663, 28.528], [-1.034, 10.275, 28.523], [1.738, 8.889, 28.526], [-5.194, 8.897, 28.526], [-2.418, 7.51, 28.522], [0.357, 6.123, 28.525]]}, "structure_relaxed_in_r2scan": {"lattice_angstrom": [[4.156, 8.311, 0.0], [-8.311, 4.156, 0.0], [-0.152, 2.586, 46.189]], "species": ["Mo", "Mo", "Mo", "Mo", "Mo", "Mo", "Mo", "Mo", "Mo", "B", "B", "B", "B", "B", "B", "B", "B", "B", "B", "B", "B", "B", "B", "B", "B", "B", "B", "Mo", "Mo", "Mo", "Mo", "Mo", "Mo", "Mo", "Mo", "Mo", "As", "As", "Al", "As", "As", "As", "Al", "In", "In", "In", "As", "As", "As", "As", "As", "In", "In", "Al", "Al", "Al", "Al", "Al", "As", "As", "As", "As", "As", "In", "In", "In", "In", "In", "As", "As", "As", "As", "As", "Al", "Al", "Al", "Al", "Al", "As", "As", "As", "As", "As", "In", "In", "In", "In", "In", "As", "As", "As", "As", "As", "Al", "Al", "Al", "Al", "Al", "As", "As", "As", "As", "As", "In", "In", "In", "In", "In", "As", "As", "As", "As", "As", "Al", "Al", "As", "In", "Al", "Al", "As", "Al", "As", "As", "As", "Mo", "Mo", "Mo", "Mo", "Mo", "Mo", "Mo", "Mo", "Mo", "B", "B", "B", "B", "B", "B", "B", "B", "B", "B", "B", "B", "B", "B", "B", "B", "B", "B", "Mo", "Mo", "Mo", "Mo", "Mo", "Mo", "Mo", "Mo", "Mo", "Mo", "Mo", "Mo", "Mo", "Mo", "Mo", "Mo", "Mo", "Mo", "B", "B", "B", "B", "B", "B", "B", "B", "B", "B", "B", "B", "B", "B", "B", "B", "B", "B", "Mo", "Mo", "Mo", "Mo", "Mo", "Mo", "Mo", "Mo", "Mo", "Mo", "Mo", "Mo", "Mo", "Mo", "Mo", "Mo", "Mo", "Mo", "B", "B", "B", "B", "B", "B", "B", "B", "B", "B", "B", "B", "B", "B", "B", "B", "B", "B", "Mo", "Mo", "Mo", "Mo", "Mo", "Mo", "Mo", "Mo", "Mo", "Mo", "Mo", "Mo", "Mo", "Mo", "Mo", "Mo", "Mo", "Mo", "B", "B", "B", "B", "B", "B", "B", "B", "B", "B", "B", "B", "B", "B", "B", "B", "B", "B", "Mo", "Mo", "Mo", "Mo", "Mo", "Mo", "Mo", "Mo", "Mo"], "cartesian_positions_angstrom": [[-1.551, 2.833, -15.869], [-4.34, 4.241, -15.874], [1.218, 8.378, -15.87], [-0.178, 5.581, -15.85], [-4.352, 11.144, -15.867], [-2.968, 6.982, -15.874], [-1.572, 9.759, -15.891], [-7.114, 5.609, -15.825], [-5.73, 8.369, -15.823], [-2.265, 4.91, -15.134], [-3.64, 2.144, -15.175], [-0.869, 7.681, -15.152], [-0.867, 0.761, -15.107], [-6.424, 3.542, -15.142], [-3.662, 9.066, -15.133], [1.904, 6.279, -15.091], [-5.031, 6.286, -15.059], [0.5, 3.519, -15.021], [-2.949, 3.527, -14.203], [-1.567, 6.292, -14.198], [2.587, 7.69, -14.148], [-2.948, 10.459, -14.208], [-4.349, 7.669, -14.121], [-5.737, 4.915, -14.091], [-0.178, 9.074, -14.162], [1.189, 4.883, -14.077], [-0.169, 2.141, -14.068], [-3.617, 5.583, -13.358], [-2.267, 1.466, -13.43], [-5.011, 2.827, -13.488], [0.523, 7.011, -13.427], [-0.948, 4.199, -13.326], [-2.25, 8.396, -13.445], [-7.828, 4.186, -13.386], [-5.01, 9.78, -13.353], [-6.414, 6.948, -13.298], [-1.494, 6.369, -11.87], [-4.332, 7.719, -11.769], [-0.133, 9.056, -11.783], [-3.085, 3.438, -11.68], [-2.806, 10.497, -11.871], [2.537, 7.877, -11.634], [-0.228, 2.14, -11.585], [-5.881, 5.251, -10.823], [1.172, 4.938, -11.255], [-1.992, 6.542, -9.262], [-0.635, 9.04, -9.408], [-0.363, 1.964, -8.912], [-4.582, 10.392, -8.623], [-4.452, 6.442, -8.573], [0.44, 5.803, -8.688], [-2.951, 2.74, -8.961], [-2.192, 11.156, -9.287], [-4.14, 4.418, -7.199], [-4.187, 8.469, -7.193], [-0.166, -0.047, -7.365], [0.035, 3.878, -7.312], [0.087, 7.919, -7.326], [-6.313, 4.153, -5.977], [-6.265, 8.273, -5.856], [2.032, 8.339, -5.897], [-2.028, 4.173, -5.888], [-2.012, 8.284, -5.952], [-2.078, 10.389, -4.298], [-6.233, 6.233, -4.298], [2.078, 6.233, -4.298], [-2.078, 2.078, -4.298], [-2.078, 6.233, -4.298], [-4.156, 2.078, -2.695], [-4.156, 6.233, -2.695], [-4.156, 10.389, -2.695], [0.0, 2.078, -2.695], [0.0, 6.233, -2.695], [-4.156, 4.156, -1.348], [-4.156, 8.311, -1.348], [0.0, 0.0, -1.348], [0.0, 4.156, -1.348], [0.0, 8.311, -1.348], [-6.233, 4.156, 0.0], [-6.233, 8.311, 0.0], [2.078, 8.311, 0.0], [-2.078, 4.156, 0.0], [-2.078, 8.311, 0.0], [-2.078, 10.389, 1.603], [-6.233, 6.233, 1.603], [2.078, 6.233, 1.603], [-2.078, 2.078, 1.603], [-2.078, 6.233, 1.603], [-4.156, 2.078, 3.206], [-4.156, 6.233, 3.206], [-4.156, 10.389, 3.206], [0.0, 2.078, 3.206], [0.0, 6.233, 3.206], [-4.156, 4.156, 4.554], [-4.156, 8.311, 4.554], [0.0, 0.0, 4.554], [0.0, 4.156, 4.554], [0.0, 8.311, 4.554], [-6.225, 4.23, 5.833], [-6.233, 8.437, 5.886], [2.071, 8.356, 5.917], [-2.079, 4.147, 5.947], [-2.092, 8.329, 5.893], [-6.423, 6.33, 7.382], [-1.953, 10.5, 7.416], [2.161, 6.326, 7.588], [-2.005, 6.249, 7.529], [-2.261, 2.092, 7.616], [-4.273, 6.356, 8.866], [-0.164, 9.536, 8.994], [-0.05, 1.757, 9.047], [-3.982, 10.795, 9.114], [0.102, 6.041, 9.202], [-3.84, 8.503, 9.823], [-0.184, 3.858, 10.255], [-2.408, 3.977, 11.191], [-0.845, 10.896, 11.064], [-4.347, 5.452, 11.145], [-3.821, 11.536, 11.584], [1.772, 8.855, 11.671], [0.37, 6.255, 11.635], [-7.054, 5.97, 11.386], [-2.306, 7.655, 11.687], [-5.31, 8.924, 11.758], [1.052, 3.993, 13.255], [-5.86, 4.025, 13.306], [-1.737, 5.406, 13.297], [-3.066, 2.628, 13.335], [-4.449, 6.845, 13.362], [2.442, 6.783, 13.35], [-3.108, 9.525, 13.369], [-0.337, 8.176, 13.37], [-0.32, 1.213, 13.34], [-3.799, 4.724, 14.025], [-1.016, 3.32, 14.022], [0.338, 6.086, 14.026], [-1.009, 10.272, 14.052], [-3.769, 11.635, 14.057], [-6.545, 6.092, 14.059], [1.747, 8.869, 14.09], [-2.388, 7.476, 14.14], [-5.187, 8.875, 14.131], [-0.333, 4.714, 14.986], [-4.476, 3.335, 15.013], [-3.092, 6.096, 15.055], [-1.718, 1.942, 15.05], [-7.244, 4.719, 15.049], [1.052, 7.483, 15.065], [-1.703, 8.876, 15.087], [-4.481, 10.264, 15.079], [-5.885, 7.48, 15.05], [-2.398, 10.958, 15.778], [-5.167, 5.414, 15.794], [-2.404, 4.023, 15.78], [0.36, 2.64, 15.778], [1.731, 5.406, 15.79], [3.133, 8.181, 15.805], [-1.006, 6.796, 15.82], [0.363, 9.562, 15.814], [-3.792, 8.185, 15.834], [-3.095, 6.103, 17.572], [-0.334, 4.718, 17.564], [-5.871, 7.486, 17.567], [-4.479, 3.341, 17.57], [-1.715, 1.953, 17.57], [-7.261, 4.727, 17.572], [-1.716, 8.874, 17.58], [1.058, 7.496, 17.574], [-4.492, 10.264, 17.578], [-5.179, 5.414, 18.295], [-2.407, 4.029, 18.298], [0.361, 2.644, 18.295], [-2.408, 10.961, 18.293], [0.362, 9.572, 18.304], [3.133, 8.188, 18.3], [-3.796, 8.183, 18.307], [-1.024, 6.797, 18.305], [1.744, 5.412, 18.297], [-3.794, 4.724, 19.328], [-1.024, 3.338, 19.328], [-6.566, 6.107, 19.326], [-1.026, 10.266, 19.325], [1.746, 8.879, 19.33], [-3.794, 11.65, 19.325], [-2.41, 7.492, 19.33], [0.361, 6.106, 19.325], [-5.183, 8.877, 19.327], [-4.49, 6.801, 20.035], [-1.716, 5.414, 20.035], [1.056, 4.03, 20.028], [-5.871, 4.033, 20.03], [-3.105, 2.647, 20.032], [-0.331, 1.261, 20.033], [-3.103, 9.573, 20.032], [-0.333, 8.187, 20.034], [2.438, 6.8, 20.03], [-6.567, 6.108, 21.84], [-3.796, 4.725, 21.84], [-1.026, 3.339, 21.841], [-3.798, 11.651, 21.84], [-1.026, 10.264, 21.839], [1.745, 8.881, 21.839], [-5.18, 8.88, 21.842], [-2.413, 7.493, 21.842], [0.358, 6.11, 21.84], [-5.875, 4.032, 22.55], [-3.104, 2.647, 22.548], [-0.334, 1.262, 22.548], [-3.103, 9.574, 22.549], [-0.333, 8.188, 22.548], [2.436, 6.803, 22.545], [-4.49, 6.803, 22.55], [-1.719, 5.417, 22.548], [1.051, 4.033, 22.545], [-5.182, 5.417, 23.575], [-2.411, 4.032, 23.577], [0.359, 2.648, 23.575], [-2.411, 10.959, 23.576], [0.359, 9.574, 23.577], [3.128, 8.189, 23.576], [-3.797, 8.188, 23.579], [-1.027, 6.803, 23.578], [1.743, 5.418, 23.576], [-7.262, 4.725, 24.284], [-4.488, 3.342, 24.284], [-1.72, 1.955, 24.286], [-4.491, 10.268, 24.285], [-1.719, 8.883, 24.285], [1.051, 7.494, 24.283], [-5.877, 7.496, 24.284], [-3.105, 6.108, 24.286], [-0.334, 4.726, 24.285], [-5.188, 5.422, 26.091], [-2.406, 4.032, 26.092], [0.355, 2.649, 26.092], [-2.418, 10.961, 26.092], [0.36, 9.574, 26.093], [3.13, 8.19, 26.09], [-3.796, 8.191, 26.093], [-1.028, 6.805, 26.093], [1.742, 5.421, 26.092], [-7.264, 4.728, 26.799], [-4.49, 3.342, 26.794], [-1.722, 1.955, 26.805], [-4.494, 10.266, 26.798], [-1.719, 8.882, 26.795], [1.051, 7.497, 26.8], [-5.876, 7.502, 26.796], [-3.106, 6.112, 26.793], [-0.332, 4.729, 26.8], [-5.878, 4.035, 27.822], [-3.103, 2.649, 27.824], [-0.339, 1.264, 27.828], [-3.108, 9.575, 27.826], [-0.332, 8.186, 27.828], [2.431, 6.805, 27.83], [-4.494, 6.81, 27.821], [-1.717, 5.42, 27.822], [1.051, 4.038, 27.828], [-6.573, 6.12, 28.545], [-3.792, 4.729, 28.54], [-1.023, 3.346, 28.554], [-3.806, 11.651, 28.553], [-1.027, 10.261, 28.545], [1.741, 8.876, 28.556], [-5.194, 8.89, 28.554], [-2.407, 7.496, 28.556], [0.364, 6.112, 28.558]]}}], "notes_on_the_results": {"notes": ["the search could add or remove atoms at the chemical potentials given, as if from a reservoir, and the interface energy includes what that gained; had the two crystals been their only source, with pure elements left over or the alloy's proportions shifted, the same cells would give 2.17 J/m², or less if those elements reacted in turn", "along (001) this ordered alloy is a stack of pure planes, and the search tried only three of each face's four endings, so which parent compound's layer meets the contact, and a surplus of up to a plane, may come from that limit or from only a slight preference"]}, "run_times": ["structure search with the learned potential PET-MAD, 3 runs (196 to 268 atoms): 742 to 1,264 s each on 16 vCPUs (AMD EPYC, Intel Xeon).", "r²SCAN relaxation in our DFT code (268 atoms): 455 s on 60 vCPUs (AMD EPYC).", "r²SCAN single point in our DFT code (268 atoms): 2,000 s on 60 vCPUs (Intel Xeon)."]}